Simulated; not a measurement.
{"formula": "YAlO3", "space_group": "P6_3/mmc", "property": "relaxed structure and ground state", "method": {"name": "MS2", "program": "VASP 6.6.1", "in_general": "The crystal is relaxed with density functional theory in VASP, a plane-wave PAW code, using MS2, a meta-GGA functional, with spin. DFT starts from a learned potential's guess (PET-MAD or PET-OMat) where that lies near the starting structure, and from the starting structure too where the guess goes far. A few collinear magnetic orders are tried wherever a moment survives, and the relaxation keeps the starting symmetry unless such an order lowers it. All this is at 0 K, for perfectly ordered crystals, without zero-point energy, spin–orbit coupling, a Hubbard U or long-range dispersion forces. VASP gives the energies, forces and stresses, and our own optimiser moves the atoms and the cell, with the stress corrected for the finite cutoff. In our tests, runs on one structure settled in states up to 0.17 eV per atom apart, and volumes were up to 8% too small.", "caveats": ["This hexagonal YAlO₃ follows an early report. A later study finds that compound to hold carbonate."]}, "values": {"volume_Å3_per_atom": 11.72, "density_g_per_cm3": 4.64, "formation_energy_eV_per_atom": -3.346, "band_gap_eV": 3.96, "least_direct_gap_eV": 4.31, "magnetic_order": "none"}, "structure": {"cell": {"a": 3.453, "c": 11.353}, "sites": [["Y", "2a", 0, 0, 0], ["Al", "2c", "1/3", "2/3", 0.25], ["O", "2b", 0, 0, 0.25], ["O", "4f", "1/3", "2/3", 0.0915]], "relaxed_in": "MS2", "starting_structure": "a calculated one from the Materials Project", "before_relaxation": {"space_group": "P6_3/mmc", "cell": {"a": 3.489, "c": 11.484}, "sites": [["Y", "2a", 0, 0, 0], ["Al", "2c", "1/3", "2/3", 0.25], ["O", "2b", 0, 0, 0.25], ["O", "4f", "1/3", "2/3", 0.0917]]}}, "notes_on_the_results": {"notes": ["Relaxed YAlO₃: space group P6_3/mmc, 10 atoms in the primitive cell, 11.72 Å³ per atom, 4.64 g/cm³", "Neighbours: Y has 8 O (6 at 2.25 and 2 at 2.84 Å). Al has 5 O (2 at 1.80 and 3 at 1.99 Å) [AlO₅ trigonal bipyramid]. O1 has 3 Al at 1.99 Å and 2 Y at 2.84 Å. O2 has 1 Al at 1.80 Å and 3 Y at 2.25 Å. The shortest Y–Y distance is 3.45 Å, Al–Al 3.45 Å and Y–Al 3.47 Å.", "Formation energy: −3.346 eV per atom, from hcp Y (space group P6_3/mmc, ferromagnetic in MS2, unlike the real metal), fcc Al (space group Fm-3m) and O₂ molecules.", "Magnetism: no moments survive from a start with parallel spins.", "Band gap (MS2): 3.96 eV, indirect, from K to Γ. The least direct gap is 4.31 eV, at Γ."]}, "run_times": {"this_calculation": ["The learned potential PET-MAD, first guess at the structure, which DFT may not use (10 atoms): 9 s on 4 vCPUs (Intel Xeon).", "VASP, MS2 single point, 2 runs (10 atoms): 83 s (54 k-points, spin-polarised, light settings) and 2.0 min (243 k-points) on 4 vCPUs (AMD EPYC).", "The learned potential PET-OMat, finite-difference Hessian to precondition DFT's relaxation (10 atoms): 8 s on 4 vCPUs (Intel Xeon).", "VASP, MS2 relaxation (10 atoms, 54 k-points, 3 steps): 2.4 min on 4 vCPUs (AMD EPYC).", "VASP, MS2 single point with band energies (10 atoms, 98 k-points, bands at 64 k-points): 4.8 min on 4 vCPUs (AMD EPYC).", "Together these used 43 vCPU-minutes."]}}